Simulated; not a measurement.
{"formula": "KCa2PuO6", "space_group": "R3", "property": "band gap", "method": {"name": "HSE06, without phonons or spin–orbit coupling", "program": "dft", "known_error": "We have no test on such magnets, and in our tests on four magnetic dioxides of actinides HSE06 missed the measured gap by 0.3 eV on average."}, "notes": ["The least direct gap is taken within one spin.", "HSE06's band edges were sought on its k-mesh, at points where the ground state's bands lie at or near their edges, and where its own levels pointed to a narrower gap. So a place that symmetry doesn't fix is usually taken from those bands, and is only rough.", "Spin–orbit coupling, which is left out, splits a partly filled f shell, and may change this gap markedly.", "Coordinates of k are in the reciprocal axes of the conventional cell.", "The remaining notes are on the crystal's structure and ground state.", "A partly filled 5f shell has several states in r²SCAN, and a calculation can end in one that is up to 0.1 eV per atom above the lowest, with another gap and another ranking of the magnetic orders.", "r²SCAN puts the filled 5f levels of plutonium too high and the empty ones too low, so the real gap may be much wider than r²SCAN's, as it was by 1.5 to 2 eV in our tests of three dioxides.", "r²SCAN can choose the wrong magnetic order, or give one to a crystal that really has none."], "caution": "The crystal's structure or ground state is in some doubt; see the notes after the results.", "values": {"band_gap_eV": 3.44, "gap_type": "indirect, but nearly direct", "valence_top_at": "zone-boundary point k = (0, 0, 1.5)", "conduction_bottom_at": "near k = (0.31, −0.06, 0.93)", "least_direct_gap_eV": 3.46, "least_direct_gap_at": "zone-boundary point k = (0, 0, 1.5)", "band_gap_with_spin_orbit_eV": null}, "structure": {"cell": {"a": 5.891, "c": 15.695}, "sites": [["K", "3a", 0, 0, 0], ["Ca", "3a", 0, 0, 0.211], ["Ca", "3a", 0, 0, 0.731], ["Pu", "3a", 0, 0, 0.5262], ["O", "9b", 0.0405, 0.3675, 0.1269], ["O", "9b", 0.0903, 0.7021, 0.2725]], "relaxed_in": "r²SCAN", "starting_structure": "a calculated one from the Alexandria database"}, "ground_state": {"method": "r²SCAN", "program": "dft", "energy_above_hull_meV_per_atom": 28, "band_gap_eV": 2.25, "band_gap_with_spin_orbit_eV": 1.74, "magnetic_order": "ferromagnetic", "kind_of_order_is_decided_in_this_method": false}, "notes_on_the_results": {"notes": ["Both edges belong to the majority spin.", "HSE06 with spin–orbit coupling isn't set up here for magnets. The change that the coupling makes in r²SCAN would leave a gap of 2.92 eV, but what it does to this partly filled shell there needn't hold in HSE06.", "The remaining notes are on the crystal's structure and ground state.", "The ground state's moments on plutonium are the spins alone, without the orbital moments that spin–orbit coupling brings. The real moments on plutonium, and their order, may be quite different, or they may vanish.", "The magnetic order is undecided, since the lowest states are too close to rank with confidence."]}, "run_times": {"this_property": ["HSE06 single point with band energies, 2 runs (10 atoms, 4×4×4 k-mesh, bands at 3 k-points, spin-polarised): 75 s to 2.2 min each on 16 vCPUs (Intel Xeon).", "PBEsol+U single point, 2 runs (10 atoms, 16 k-points, spin-polarised): 7 to 10 s each on 4 vCPUs (Intel Xeon).", "PBEsol+U search for the lowest filling of the orbitals (10 atoms, 16 k-points, spin-polarised, light settings): 58 s on 4 vCPUs (Intel Xeon).", "Together these used 60 vCPU-minutes."]}}